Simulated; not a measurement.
{"step": "SiBr2Cl2* → SiBrCl2* + Br*", "face": "ZrSi₂(021)", "about": "Part of a network of reactions for the thermal atomic layer deposition of ZrSi2 on itself. The slab was cut from the crystal at rev-vdW-DF2's lattice (a = 3.698, b = 14.789, c = 3.674 Å), and is 8.9 Å thick, with its lowest 56% of atoms held and Si outermost. In rev-vdW-DF2 it had the lowest surface energy, by only 2.8%, of 36 endings of 9 low-index faces that aren't polar, each in its smallest cell, at chemical potentials midway between those of the film's equilibria with its two neighbouring solids. In rev-vdW-DF2's tests of this slab with Cl, CO and an adatom, a finer k-mesh than the energies' moved an energy of adsorption by up to 0.02 eV (1.3%), a wider cell (where the site was the same) by 0.03 eV (2.3%), and more held layers by 0.10 eV (7.1%), where the percentages are of those energies' mean size. By rev-vdW-DF2's static energies this ending would take up more Si even at the film's Si-poor limit, so a lone fragment here binds to a face that would probably be partly covered.", "method": "Plane-wave PAW DFT in our DFT code. rev-vdW-DF2 made the structures and vibrations, from starts that learned potentials proposed, and r²SCAN+rVV10, optB88-vdW and RPBE are single points on those structures. optB88-vdW is close kin to rev-vdW-DF2, so their agreement shows little, and RPBE has no dispersion, so it binds large fragments too weakly. A star marks what is adsorbed. Each fragment is alone in its cell on a clean face, where a film that grows is crowded and rough. Energies are electronic, with no zero-point energy unless they say so. The slab is Zr18Si36, with its lowest 30 atoms held, in a cell of 0.92 nm² by 27.5 Å, with a dipole correction. Its k-mesh is 2×2 shifted for structures and 3×3 for energies, which are extrapolated from a Gaussian smearing of 0.2 eV. Each energy had a search for lower electronic states. rev-vdW-DF2's also tested for a magnet, and the other methods have spin only where it found one. Wavenumbers are with the slab held still, so by the reduced mass the stretch of a bond to one of its atoms is too low, by up to about half where that atom is much the lighter. Reactants and products are each at their lowest found, and apart, from runs that aren't among those timed here. For a metal complex that any cycle doses, a whole silane, H2, O2, O3 and N2O, that is only among the forms in which it lands from the gas. Free molecules and solids were relaxed in rev-vdW-DF2 too, in cells and meshes of their own, and each method has one cutoff for them and the slab. Atoms count as bonded within 1.22 times the sum of their covalent radii plus 0.1 Å, and hollows of different stacking aren't told apart.", "search": "The learned potential PET-MAD began 18 scans and 40 guesses with the bonds half made, and refined the lowest. Another learned potential climbed from 32 copies of the lowest tops. DFT tried 4 of the lowest paths, and a lower one may exist. Moves between sites and conformers are taken to be faster than the step. One calculator jumped between all these structures, which is the likely cause of any warning on its trajectory's energy.", "known_errors": ["Against 15 barriers of small molecules on Ru, Rh, Ir and NiAl, derived from measurements (three are those of functionals that match molecular beams, one of them RPBE), the mean absolute error was 0.41 eV (46% of the mean size) in rev-vdW-DF2, 0.50 (55%) in r²SCAN+rVV10, 0.35 (39%) in optB88-vdW and 0.16 (18%) in RPBE. On average rev-vdW-DF2 put the 7 from the gas 0.56 eV (77%) too low, the 5 splittings on the surface 0.29 eV (31%) too low and the 3 recombinations 0.28 eV (22%) too high. In rev-vdW-DF2, 29 differences between them of over 0.2 eV (0.87 on average) were 58% off, and 86% had the right sign. So rev-vdW-DF2 missed our pass mark (0.2 eV and 25%, with differences under 50% off and 85% right in sign). RPBE met it. Trends between faces are barely tested. No measured case had a halogen, a precursor or a large ligand, or was on Mo or a silicide.", "A random 162 steps were searched again on PET-MAD alone, about three times as hard and from another seed. In rev-vdW-DF2 its top was over 0.1 eV lower (about 14% of a typical barrier) in 24, and that much higher in 11. Only 10 of the lower ones were converged saddles that lead to the products, and those were at most 0.5 eV lower.", "As a test of the program alone, VASP made r²SCAN+rVV10 single points on the same structures for 1099 steps of smaller fragments without spin. Its barriers differed from our DFT code's by a mean 0.004 eV (0.6% of their mean size), and by at most 0.03."], "outcome": "The top is a saddle that was converged on DFT's forces, with a negative curvature along its mode. DFT relaxations from its two sides gave the structures before and after it. Those could stop at 0.05 eV/Å, so either may be a shelf and no true minimum. It's the highest point of a path of several stages, not all of which DFT followed. The reactants are still whole on both sides of this saddle, so it only changes how they're bound. A further search went on from there towards the products, and its top lies 0.86 eV lower in rev-vdW-DF2.", "top_above_the_reactants_eV": {"rev-vdW-DF2": 0.18, "r²SCAN+rVV10": 0.25, "optB88-vdW": 0.22, "RPBE": 0.53, "range": "0.35 eV, 119% of their mean size (0.07 eV without RPBE)"}, "top_above_the_free_molecule_eV": {"rev-vdW-DF2": -0.27, "r²SCAN+rVV10": -0.21, "optB88-vdW": -0.34, "RPBE": 0.86, "range": "1.20 eV, 286% of their mean size (0.13 eV without RPBE)", "signs": "differ, but only by RPBE's"}, "reaction_energy_eV": {"rev-vdW-DF2": -1.82, "r²SCAN+rVV10": -1.94, "optB88-vdW": -1.75, "RPBE": -1.34, "range": "0.60 eV, 35% of their mean size (0.19 eV without RPBE)", "signs": "agree"}, "rates": {"about": "By transition-state theory, at kT/h over the highest in free energy of the top and the two sides, with no tunnelling, diffusion or count of equivalent paths. Where two fragments meet, a constant is per site, and is to be multiplied by both coverages. The adsorbate's atoms vibrate harmonically on a rigid slab, with imaginary modes and those under 50 cm⁻¹ raised to that, which understates the entropy of what is loosely bound.", "°C": [200, 300, 400], "forward": {"rev-vdW-DF2_zero_point_change_to_the_top_eV": -0.02, "rev-vdW-DF2_prefactor_over_the_top_at_300_°C_per_s": "2.2e+12", "log10_rate_constant_per_s": {"rev-vdW-DF2": [10.5, 10.9, 11.1], "r²SCAN+rVV10": [9.8, 10.3, 10.6], "optB88-vdW": [10.1, 10.5, 10.8], "RPBE": [6.8, 7.8, 8.5], "range": [3.7, 3.1, 2.6], "range_without_RPBE": [0.7, 0.6, 0.5]}}, "backward": {"rev-vdW-DF2_zero_point_change_to_the_top_eV": 0.0, "rev-vdW-DF2_prefactor_over_the_top_at_300_°C_per_s": "2.4e+12", "log10_rate_constant_per_s": {"rev-vdW-DF2": [-9.0, -5.2, -2.6], "r²SCAN+rVV10": [-11.0, -6.9, -4.0], "optB88-vdW": [-8.6, -4.9, -2.3], "RPBE": [-7.6, -4.1, -1.6], "range": [3.4, 2.8, 2.4], "range_without_RPBE": [2.4, 2.0, 1.7]}}, "from_the_gas": {"about": "Of an ideal gas that is trapped at every collision, and then either leaves or takes this step, on 15 sites a nm².", "collisions_per_site_and_s_at_10_Pa": [5000.0, 4600.0, 4200.0], "log10_chance_per_collision": {"rev-vdW-DF2": [-2.2, -2.5, -2.7], "r²SCAN+rVV10": [-2.9, -3.0, -3.1], "optB88-vdW": [-1.4, -1.9, -2.1], "RPBE": [-14.2, -12.4, -11.1], "range": [12.8, 10.5, 9.0], "range_without_RPBE": [1.5, 1.1, 1.0]}}}, "in_rev-vdW-DF2": {"apart": {"SiBr2Cl2*": "no bond to the slab", "Br*": "Br to 1 Si and 1 Zr", "SiBrCl2*": "Si to 1 Si; Br to 1 Zr"}, "along_the_path": {"before": {"eV_against_the_top_on_the_structures_mesh": -0.14, "parting_Si2–Br4_Å": 2.21, "bonded": "no bond to the slab"}, "top": {"eV_against_the_top_on_the_structures_mesh": 0.0, "parting_Si2–Br4_Å": 2.28, "bonded": "Br to 1 Zr (×2)"}, "after": {"eV_against_the_top_on_the_structures_mesh": -0.93, "parting_Si2–Br4_Å": 2.45, "bonded": "Si to 1 Si; Cl to 1 Zr; Br to 1 Zr (×2)"}}, "at_the_top": {"bonds_to_the_slab_Å": {"Br4–Zr(s)": [3.19], "Br5–Zr(s)": [3.2]}, "own_bonds_Å": {"Cl1–Si2": 2.06, "Si2–Cl3": 2.05, "Si2–Br4": 2.28, "Si2–Br5": 2.28}, "bader_charge_e": -0.17, "bader_charges_e": {"Cl1": -0.71, "Si2": 2.48, "Cl3": -0.72, "Br4": -0.61, "Br5": -0.61}, "work_function_eV": {"clean": 4.95, "with_it": 4.75}, "d_band_centre_of_the_bonded_atoms_when_clean_eV": 1.29, "largest_move_of_a_slab_atom_Å": 0.11, "wavenumbers_cm-1": "69i 24 25 39 52 61 100 107 115 150 164 248 402 504 541", "structure_Å": "Cl1 0.00 0.00 4.72; Si2 -0.50 0.34 2.75; Cl3 -2.21 1.48 2.85; Br4 -0.76 -1.78 1.96; Br5 1.37 1.38 1.96; Zr(s) -0.34 -1.99 -1.20; Zr(s) 1.72 1.07 -1.21"}}, "notes": ["SiBr2Cl2* is taken as it lands from the gas, with no full bond from its Si to the slab. A form with one may be much lower, and may be the one in which it lands on another face.", "In RPBE the reactant lies above the free molecule at this structure, so that method's rates here mean little."], "run_times": ["a search for a fragment's poses with the learned potential PET-MAD (59 atoms): 500 s on 16 vCPUs (Intel Xeon).", "a search for a step's saddles with the learned potential PET-MAD, 2 runs (59 atoms): 571 to 959 s each on 16 vCPUs (AMD EPYC, Intel Xeon).", "rev-vdW-DF2 search for a saddle and its ends in our DFT code, with the learned potential PET-MAD choosing the steps, 3 runs (59 atoms): 441 to 1,173 s each on 16 vCPUs (AMD EPYC, Intel Xeon).", "rev-vdW-DF2 relaxation of a slab in our DFT code (54 atoms): 18 s on 16 vCPUs (AMD EPYC).", "rev-vdW-DF2 single point on a slab in our DFT code, with a search for lower electronic states, 3 runs (54 to 59 atoms): 10 to 330 s each on 16 vCPUs (AMD EPYC, Intel Xeon).", "r²SCAN+rVV10 single point on a slab in our DFT code, with a search for lower electronic states, 2 runs (54 to 59 atoms): 101 to 227 s each on 16 vCPUs (Intel Xeon).", "optB88-vdW single point on a slab in our DFT code, with a search for lower electronic states, 2 runs (54 to 59 atoms): 21 to 75 s each on 16 vCPUs (AMD EPYC, Intel Xeon).", "RPBE single point on a slab in our DFT code, with a search for lower electronic states, 2 runs (54 to 59 atoms): 24 to 42 s each on 16 vCPUs (AMD EPYC, Intel Xeon).", "searches for saddles and their ends with a learned potential, and not DFT (59 atoms): 13 s on one shared H100.", "rev-vdW-DF2 force constants of an adsorbate by finite differences in our DFT code (59 atoms): 262 s on 16 vCPUs (AMD EPYC)."]}